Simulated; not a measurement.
{"formula": "CsLaP4O12", "space_group": "P2_1", "property": "the gap, split-off energies, and Rashba and valley splittings of an insulator", "method": {"name": "a study of the band edges with spin–orbit coupling, starting from the crystal as relaxed in r²SCAN", "program": "dft", "settings": {"functional": "r2SCAN"}, "run_in": "r²SCAN with spin–orbit coupling", "as_run": ["The DFT code calculated the crystal again in r²SCAN with spin–orbit coupling, self-consistently and with no atom moved."], "in_general": "The DFT code finds the band edges self-consistently with spin–orbit coupling, on the ground state's structure. A Rashba or other linear coefficient is half the slope at which the spins' branches part, from where time reversal joins them. In r²SCAN, split-off energies lie typically 5% under the measurements in Carrier and Wei (arXiv:cond-mat/0403409). One giant Rashba splitting matches Sakano's photoemission (arXiv:1205.3005). The gaps are too narrow. The DFT code gives the levels and spins. Our own scripts take their differences and slopes, and take the crystal field out of a split-off energy by Hopfield's model."}, "notes": ["The DFT code calculated the crystal again in r²SCAN with spin–orbit coupling, self-consistently and with no atom moved."], "structure": {"cell": {"a": 7.262, "b": 9.34, "c": 8.883, "beta": 99.41}, "sites": [["Cs", "2a", 0.173, 0.0025, 0.1777], ["La", "2a", 0.2968, 0.837, 0.6973], ["P", "2a", 0.1479, 0.4621, 0.5441], ["P", "2a", 0.1956, 0.41, 0.2278], ["P", "2a", 0.4158, 0.6111, 0.072], ["P", "2a", 0.4392, 0.2299, 0.6267], ["O", "2a", 0.0038, 0.8674, 0.8161], ["O", "2a", 0.0355, 0.8883, 0.4897], ["O", "2a", 0.1591, 0.5979, 0.6316], ["O", "2a", 0.2281, 0.4917, 0.3893], ["O", "2a", 0.2291, 0.5382, 0.1157], ["O", "2a", 0.2926, 0.3546, 0.6406], ["O", "2a", 0.3445, 0.2999, 0.2312], ["O", "2a", 0.3458, 0.0893, 0.5931], ["O", "2a", 0.3557, 0.6826, 0.924], ["O", "2a", 0.424, 0.783, 0.4676], ["O", "2a", 0.427, 0.0068, 0.9102], ["O", "2a", 0.4559, 0.7346, 0.1984]], "relaxed_in": "r²SCAN", "starting_structure": "a measured one from the Crystallography Open Database"}, "values": {"band_gap_with_spin–orbit_coupling_in_r²SCAN_in_eV": 5.98, "split-off_energy_of_the_valence_edge_in_r²SCAN_in_eV": null, "spin_splitting_at_the_valence_edge_in_r²SCAN_in_meV": 4, "linear_coefficient_of_the_valence_edge's_spin_splitting_in_r²SCAN_in_eV_Å": null, "share_of_Rashba's_pattern_in_the_valence_edge's_spins_in_r²SCAN_in_%": null, "share_of_the_valence_edge's_spins_on_one_axis_in_r²SCAN_in_%": null, "overall_share_of_the_valence_edge's_spins_on_one_axis_in_r²SCAN_in_%": null, "split-off_energy_of_the_conduction_edge_in_r²SCAN_in_eV": null, "spin_splitting_at_the_conduction_edge_in_r²SCAN_in_meV": 6, "linear_coefficient_of_the_conduction_edge's_spin_splitting_in_r²SCAN_in_eV_Å": 0.03, "share_of_Rashba's_pattern_in_the_conduction_edge's_spins_in_r²SCAN_in_%": 0, "share_of_the_conduction_edge's_spins_on_one_axis_in_r²SCAN_in_%": null, "overall_share_of_the_conduction_edge's_spins_on_one_axis_in_r²SCAN_in_%": null, "valley_splitting_of_the_valence_edge_in_r²SCAN_in_meV": 0}, "notes_on_the_results": {"notes": ["Band gap with the coupling: 5.98 eV, indirect, from a point near k = (0, 0.25, 0.5) to a point near k = (0.33, 0, 0), against 6.07 eV without it. At the conduction edge's k-point the direct gap is only 3.3 meV wider. Here k is in the reciprocal axes of the conventional cell.", "Without the coupling, neither edge is a threefold level that lies clear of the other bands, so no split-off energy is given.", "Spins at the valence edge: the band's two branches lie 3.6 meV apart. The edge lies 0.168 Å⁻¹ from the zone-boundary point k = (0, 0, 0.5), where time reversal makes them meet, and 8.0 meV higher than the band there. That is more than the splitting, so the edge has been moved by something else, and no linear coefficient describes it.", "Spins at the conduction edge: the band's two branches lie 6.3 meV apart. The edge lies 0.146 Å⁻¹ from the zone-boundary point k = (0.5, 0, 0), where time reversal makes them meet, and 1.8 meV lower than the band there. Near that point they have no splitting that is linear in k, or one with a coefficient under 0.05 eV Å. The fit gives about 0.025, which is too small for this tool to resolve."]}, "run_times": {"this_calculation": ["r²SCAN+SOC single point with band energies (36 atoms, 16 k-points, with a search for the band edges over many further k-points): 4.0 min on 16 vCPUs (AMD EPYC)."]}}